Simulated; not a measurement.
{"formula": "Ba2MnZrO6", "space_group": "Fm-3m", "property": "magnetic ground state among collinear orders", "method": {"name": "r²SCAN+U (U = 1.7 eV on Mn)", "program": "dft", "known_error": "On oxides and halides with a U in our tests, it told rightly whether a magnet has a net moment or is an antiferromagnet in 158 of 184, missed measured ordered moments by 0.3 μB on average, and gave an order to 10 of 11 that really have none. Its competing phases and elements may have used one too. Put on one zero, their energies agreed within 0.13 meV per atom in nine of ten, but about one magnetic run in fifty ended in another state."}, "notes": ["The moments are spins alone, and a site's is that within a sphere whose radius is about 0.4 of its atom's shortest bond.", "In our tests on oxides, the gap in r²SCAN with a U missed measured ones by 0.5 eV on average, and was about as often too wide as too narrow."], "caution": "Some of these results are doubtful; see the notes after them.", "structure": {"cell": {"a": 8.082}, "sites": [["Ba", "8c", 0.25, 0.25, 0.25], ["Mn", "4a", 0, 0, 0], ["Zr", "4b", 0.5, 0.5, 0.5], ["O", "24e", 0.2398, 0, 0]], "relaxed_in": "r²SCAN+U (U = 1.7 eV on Mn)", "starting_structure": "a calculated one from the Alexandria database"}, "values": {"magnetic_order": "antiferromagnetic", "kind_of_order_is_decided_in_this_method": true, "net_moment_μB_per_formula_unit": 0.0, "site_moments_μB": {"Mn": [2.64, -2.64]}, "list_of_orders": [{"order": "the ground state's order (spins opposed in half of the Mn–Mn pairs at 5.71 Å)", "energy_meV_per_magnetic_atom": -12.1}, {"order": "spins opposed in 2/3 of the Mn–Mn pairs at 5.71 Å", "energy_meV_per_magnetic_atom": -11.1}, {"order": "parallel spins", "energy_meV_per_magnetic_atom": 0}, {"order": "no moments", "energy_meV_per_magnetic_atom": 3200}]}, "ground_state": {"method": "r²SCAN+U", "program": "dft", "energy_above_hull_meV_per_atom": 37}, "notes_on_the_results": {"notes": ["By their coarse meshes of k-points, the list's energies can be several meV off.", "Spins are opposed in half of the Mn–Mn pairs at 5.71 Å and in all at 8.08 Å. The spins form alternating (111) layers, 4.7 Å apart.", "This is the lowest state found from four collinear starts. The list's distances and energies, per Mn, are from rougher runs with fewer k-points, on the structure relaxed from parallel spins. With the full k-points, and relaxed only where that promised a gain, this state lies 11.5 meV per Mn below parallel spins. Relaxing this order promised next to no gain, so its structure is the one to which the parallel start relaxed. In rougher runs, whose k-points may differ, another magnetic order lies only 1.0 meV per Mn above the one that is given, and has a gap in r²SCAN+U that is about 0.5 eV narrower. In the list, the state at +3200 is a metal."]}}